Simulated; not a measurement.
{"what": "The least recoil energy that knocks HfF₄ off a surface, as in sputtering and in the ion step of plasma atomic layer etching", "surface": "a rearranged form of bare monoclinic HfO₂(001), then modified (O replaced by 2 F: 6 in the cell, or 5.7 per nm²)", "kick": "It's given to the group HfF₄, led by its Hf, with ligands that it shared with its neighbours, along the outward normal. All its atoms get the same velocity, whereas a real collision usually hits one. Of a recoil of the Hf alone, only 70% would be the motion of the group as a whole, so its threshold could be quite different.", "series": "Other records change the material, its ending, the modifier, its coverage, the kicked atoms or the angle.", "method": "Born–Oppenheimer molecular dynamics in plane-wave PAW DFT, with r²SCAN in VASP, a cutoff of 400 eV and no dipole correction. It has Γ alone, Gaussian smearing of 0.08 eV, whose free energy it follows, and the PAW files F, Hf_pv and O.", "search": "The kicked atoms are given one common velocity, and the rest start still, at 0 K. Velocity Verlet moves them on VASP's forces, with no thermostat and a time step that keeps each move under about 0.1 Å. As bonds stretch, the electrons are solved again from spin-polarised starts, and a lower state is taken. A trial near the threshold then goes back to about where that state became the lower. The energy that it still gains is added to the outward motion of the kicked atoms and their ligands. A trial ends once the leading atom has turned back, or has come clear, with whatever it carries, by 2.5 Å more than the covalent radii's sum and at least 4 Å, or by 0.8 Å less once it's over the whole slab and pulled by under 0.2 eV/Å. One that does neither in 1.6 ps or 700 steps, or that nears the slab's next image, counts as not leaving. One that is clear counts as leaving if it has energy to spare. That is its kinetic energy along the normal, less the binding that remains and the numerical drift of the total energy, of which a hot molecule, or one with atoms that weren't kicked, is charged only its rise's share. The binding comes from the slab and the fragment calculated apart, each neutral and as it stands. Kicks are tried until one that takes it off and one that doesn't lie within 6%. That assumes that a stronger kick never does less, which can fail where the atom runs into others or can take them with it. Where that seemed likely, a weaker kick was tried too.", "limits": "This is one site and one direction, and counts only the first flight. What leaves is taken to be neutral, and the electrons stay in their lowest state that was found. Their total spin is free to change, which a real flight may be too quick for, and would then cost more. There are no vibrations, which would spread the threshold, and no spin–orbit coupling, which would lower it for a heavy open-shell atom. It isn't the ion energy at which sputtering begins, since an ion passes on only part of its energy, and that has to be turned outwards.", "check_against_measurements": "Three thresholds in r²SCAN were checked against electron-beam damage. A threshold's largest part is the energy to free an atom, which was checked by 24 elements' cohesive energies, without zero-point or spin–orbit terms. In r²SCAN those are a mean of 0.36 eV (6%) off, and the differences between elements 0.51 eV (25%), of which 94% have the right sign. The three thresholds meet the marks that were set beforehand, and those differences miss theirs, of 20%. Neither check has a surface of this sort, so it's unchecked.", "slab": "Hf₃₂F₁₂O₅₈, over 106 Å². The slab was cut from the bulk crystal, with 4 trilayers, of which the lowest is held. Its back is bare and relaxed. All that, and any count in its name, describes the surface as it was first made. A further search with nothing added, on learned potentials and then in DFT, found a rearranged form, which is the start here. Its energy against the first, in eV a cell, is -0.35 in r²SCAN+rVV10, -0.07 in RPBE and -0.15 in rev-vdW-DF2. Back bonds broken: 2 Hf–O. New ones: 2 Hf–O. A real surface needn't have this form. The modified layer is the lowest, in r²SCAN+rVV10 in our DFT code, of those that learned potentials proposed after 14,678 trial structures. A plasma leaves a layer that is less ordered, and often thicker. Its lattice is r²SCAN+rVV10's, from our DFT code. Its free atoms were relaxed in r²SCAN in VASP, to a largest force of 0.04 eV/Å.", "threshold_in_r²SCAN": {"eV": 11.4, "between_eV": [11.29, 11.91], "found": "where the spare energy vanishes, by interpolation", "the_Hf_leaves_just_above_it_as": "HfF₄", "ratio_to_the_frozen_removal_energy": 1.07}, "the_kicked_atoms": {"about": "In r²SCAN, before the kick. Bonds are judged by distance, up to 1.25 times the covalent radii's sum, but none is counted between a compound's cations, and only one for an H on a non-metal. Bader's charges scatter by about 0.1 e between like atoms.", "kicked_mass_Da": 254.5, "depth_of_the_Hf_under_the_highest_atom_Å": 1.69, "bonds_to_the_rest_Å": {"Hf–O": [2.04, 2.22, 2.43], "F–Hf": [2.06, 2.07, 2.12]}, "bonds_within_the_group_Å": {"Hf–F": [1.89, 2.05, 2.07, 2.09]}, "Bader_charges_e": {"the_kicked_Hf": 2.74, "the_whole_group": -0.11, "mean_of_the_atoms_that_hold_it": {"Hf": 2.68, "O": -1.33}}, "the_slab's_gap_on_these_k_points_eV": 4.28}, "frozen_removal_energy": {"about": "The energy to take the kicked atoms far away with every atom frozen, theirs and the slab's, as single points on the r²SCAN structure. The slab and the free atoms are each neutral, and each the lowest that a few starting spins led to. The other methods start from r²SCAN's electronic states, and only rVV10 has long-range dispersion. Nothing relaxes, so it's more than a desorption energy.", "eV": {"r²SCAN": 10.67, "r²SCAN+rVV10": 11.26, "PBEsol": 9.97, "RPBE": 7.81, "HSE06": 10.28}, "the_methods": "agree that it costs energy", "spread_eV": 3.45, "spread_%_of_r²SCAN's": 32.3, "moments_in_r²SCAN_μB": {"free HfF₄": 0, "the slab that is left": 0.0}}, "trials_in_r²SCAN": [{"kick_eV": 10.31, "outcome": "the Hf turned back", "after_fs": 285, "steps_calculated": 99, "highest_rise_of_the_group's_centre_Å": 2.7, "drift_of_the_total_energy_%_of_the_kick": 6.0}, {"kick_eV": 11.29, "outcome": "HfF₄ comes clear, but would fall back", "after_fs": 534, "steps_calculated": 187, "highest_rise_of_the_group's_centre_Å": 4.53, "binding_that_remains_eV": 0.01, "spare_eV": -0.13, "drift_of_the_total_energy_%_of_the_kick": 9.5}, {"kick_eV": 11.91, "outcome": "HfF₄ leaves", "after_fs": 239, "steps_calculated": 83, "highest_rise_of_the_group's_centre_Å": 3.81, "binding_that_remains_eV": 0.19, "spare_eV": 0.77, "drift_of_the_total_energy_%_of_the_kick": 4.7}, {"kick_eV": 12.53, "outcome": "HfF₄ leaves", "after_fs": 202, "steps_calculated": 72, "highest_rise_of_the_group's_centre_Å": 3.75, "spare_eV": 2.09, "drift_of_the_total_energy_%_of_the_kick": 4.2}, {"kick_eV": 15.24, "outcome": "HfF₄ leaves", "after_fs": 167, "steps_calculated": 67, "highest_rise_of_the_group's_centre_Å": 3.96, "kinetic_energy_along_the_normal_eV": 5.57, "binding_that_remains_eV": -0.05, "spare_eV": 5.33, "drift_of_the_total_energy_%_of_the_kick": 2.8}], "the_slowest_flight_that_left": {"about": "In r²SCAN, after the kick of 11.91 eV. The rise, the kinetic energy and the pull are along the normal, for the centre of mass of the kicked atoms with any ligands that hung on them, less any that have broken away. Their moment is that within the PAW spheres, which hold only part of it.", "columns": ["fs", "rise_Å", "kinetic_energy_eV", "the_cell's_potential_energy_eV", "pull_back_eV_per_Å", "moment_μB"], "rows": [[20.04, 0.58, 9.55, 1.83, 5.7, 0.0], [38.04, 1.03, 7.14, 3.12, 4.9, 0.0], [62.04, 1.54, 4.85, 4.52, 4.17, 0.0], [89.04, 2.0, 3.25, 6.3, 2.54, 0.0], [123.65, 2.5, 2.44, 7.81, 0.91, 0.0], [164.52, 3.03, 1.85, 7.8, 1.47, 0.0], [209.25, 3.51, 1.36, 8.37, 0.6, 0.0]], "hardest_pull_eV_per_Å": 5.75, "at_a_rise_of_Å": 0.5, "as_HfF₄_comes_clear": {"angle_from_the_normal_deg": 13, "kinetic_energy_of_its_sideways_motion_eV": 0.07, "kinetic_energy_of_its_rotation_and_vibration_eV": 1.15, "kinetic_energy_of_the_slab_eV": 1.21, "largest_move_of_an_atom_of_the_slab_Å": 1.34}}, "tests_of_the_method": {"The frozen removal energy in r²SCAN on a shifted 2×2 mesh": {"eV": 10.67, "difference_eV": -0.01, "difference_%": -0.1}}, "structure": {"about": "In Å, with atoms counted from 0.", "cell": [[10.179, 0.0, 0.0], [0.0, 10.368, 0.0], [0.0, 0.0, 24.9]], "symbols": ["O", "O", "O", "O", "O", "O", "O", "O", "Hf", "Hf", "Hf", "Hf", "Hf", "Hf", "Hf", "Hf", "O", "O", "O", "O", "O", "O", "O", "O", "O", "O", "O", "O", "O", "O", "O", "O", "Hf", "Hf", "Hf", "Hf", "Hf", "Hf", "Hf", "Hf", "O", "O", "O", "O", "O", "O", "O", "O", "O", "O", "O", "O", "O", "O", "O", "O", "Hf", "Hf", "Hf", "Hf", "Hf", "Hf", "Hf", "Hf", "O", "O", "O", "O", "O", "O", "O", "O", "O", "O", "O", "O", "O", "O", "O", "O", "Hf", "Hf", "Hf", "Hf", "Hf", "Hf", "Hf", "Hf", "O", "F", "F", "F", "O", "F", "F", "F", "F", "F", "F", "F", "F", "F"], "positions": [[4.043, 3.686, 2.0], [4.043, 8.87, 2.0], [9.132, 3.686, 2.0], [9.132, 8.87, 2.0], [1.29, 1.035, 2.263], [1.29, 6.219, 2.263], [6.38, 1.035, 2.263], [6.38, 6.219, 2.263], [2.806, 4.949, 2.895], [2.806, 10.134, 2.895], [7.896, 4.949, 2.895], [7.896, 10.134, 2.895], [0.106, 2.399, 3.099], [0.106, 7.583, 3.099], [5.196, 2.399, 3.099], [5.196, 7.583, 3.099], [1.55, 3.67, 3.667], [1.55, 8.854, 3.667], [6.64, 3.67, 3.667], [6.64, 8.854, 3.667], [3.633, 1.3, 3.998], [3.633, 6.484, 3.998], [8.723, 1.3, 3.998], [8.723, 6.484, 3.998], [3.928, 3.976, 4.56], [3.927, 9.168, 4.569], [9.004, 3.981, 4.574], [9.006, 9.165, 4.579], [0.855, 1.614, 5.009], [0.855, 6.803, 5.007], [5.944, 1.617, 5.015], [5.947, 6.803, 5.006], [2.484, 2.802, 5.438], [2.481, 7.992, 5.443], [7.561, 2.815, 5.461], [7.559, 8.003, 5.465], [4.752, 0.219, 5.833], [4.761, 5.397, 5.816], [9.829, 0.227, 5.825], [9.822, 5.417, 5.815], [1.239, 4.189, 6.238], [1.244, 9.379, 6.248], [6.345, 4.186, 6.278], [6.348, 9.39, 6.275], [3.176, 1.29, 6.74], [3.178, 6.463, 6.722], [8.251, 1.29, 6.765], [8.246, 6.468, 6.741], [3.599, 3.813, 7.098], [3.594, 8.997, 7.11], [8.697, 3.813, 7.134], [8.695, 8.998, 7.142], [0.402, 0.944, 7.692], [0.401, 6.132, 7.683], [5.513, 0.961, 7.714], [5.527, 6.139, 7.67], [2.047, 4.94, 8.006], [2.041, 10.11, 8.045], [7.205, 4.987, 8.077], [7.197, 10.154, 8.084], [4.301, 2.38, 8.463], [4.33, 7.55, 8.443], [9.377, 2.372, 8.501], [9.399, 7.568, 8.524], [0.847, 3.523, 8.876], [0.867, 8.713, 8.885], [5.9, 3.616, 8.906], [5.936, 8.75, 8.848], [2.725, 1.271, 9.386], [2.742, 6.451, 9.34], [7.793, 1.355, 9.451], [7.854, 6.489, 9.421], [3.161, 3.928, 9.629], [3.222, 9.084, 9.664], [8.285, 3.955, 9.697], [8.27, 9.181, 9.719], [5.036, 1.709, 10.386], [5.089, 6.815, 10.331], [0.038, 1.569, 10.371], [0.033, 6.776, 10.379], [1.684, 2.756, 10.637], [1.712, 7.905, 10.743], [6.726, 2.846, 10.638], [6.667, 8.123, 10.709], [3.904, 0.1, 10.985], [3.759, 5.433, 10.956], [8.953, 0.244, 11.274], [8.928, 5.459, 11.216], [2.595, 6.609, 11.904], [9.551, 5.92, 12.941], [0.292, 4.068, 11.383], [7.922, 9.025, 12.162], [5.442, 9.442, 11.469], [9.626, 0.773, 12.963], [10.482, -1.119, 11.421], [2.667, -1.107, 12.095], [2.615, 1.421, 11.95], [7.287, 6.529, 11.88], [2.72, 3.915, 12.035], [7.774, 3.885, 12.096], [5.37, 4.231, 11.513], [7.324, 1.346, 11.928]], "held_atoms": [0, 1, 2, 3, 4, 5, 6, 7, 8, 9, 10, 11, 12, 13, 14, 15, 16, 17, 18, 19, 20, 21, 22, 23], "kicked_atoms": [86, 93, 94, 101, 91], "direction_of_the_kick": [0, 0, 1], "moves_of_over_0.2_Å_by_the_end_of_the_trial_at_11.91_eV": {"O 40": [-0.13, -0.11, 0.19], "O 48": [-0.13, -0.01, 0.17], "O 53": [-0.12, -0.08, 0.19], "Hf 56": [-0.19, -0.22, 0.25], "Hf 63": [-0.12, 0.11, 0.22], "O 64": [0.08, -0.31, 0.31], "O 68": [0.12, -0.08, 0.25], "O 69": [-0.15, -0.07, 0.15], "O 70": [0.19, 0.05, -0.06], "O 72": [0.11, -0.01, 0.18], "O 75": [-0.24, -0.17, 0.07], "O 76": [0.27, -0.18, 0.02], "O 78": [0.34, 0.2, 1.28], "O 79": [-0.08, 0.2, 0.29], "Hf 80": [0.13, 0.0, 0.56], "Hf 82": [0.15, -0.02, -0.2], "Hf 83": [-0.14, -0.12, -0.09], "Hf 85": [0.02, -0.06, 0.21], "Hf 86": [0.27, 0.17, 4.07], "O 88": [0.24, 0.21, 0.14], "F 89": [-0.15, -0.35, 0.23], "F 90": [0.27, 0.42, -0.16], "F 91": [0.1, 0.77, 4.16], "O 92": [0.03, -0.14, 0.21], "F 93": [0.93, 0.97, 2.41], "F 94": [-0.32, -0.12, 3.62], "F 95": [-0.58, 0.31, -0.22], "F 96": [0.67, 0.13, 0.35], "F 97": [0.23, 0.31, 0.15], "F 98": [0.02, 0.2, 0.42], "F 99": [0.01, -0.23, -0.06], "F 101": [0.56, 0.1, 2.67]}}, "run_times": ["r²SCAN relaxation in VASP (102 atoms): 630 s on 32 vCPUs (Intel Xeon).", "single point in VASP (r²SCAN), 8 runs (97 to 102 atoms): 69 to 476 s each on 32 vCPUs (AMD EPYC, Intel Xeon).", "single points of a free atom or molecule in VASP, in several spin states (r²SCAN), 5 runs (5 atoms): 124 to 414 s each on 16 vCPUs (AMD EPYC, Intel Xeon).", "a leg of a r²SCAN trajectory in VASP, 10 runs (102 atoms): 348 to 4,730 s each on 32 vCPUs (AMD EPYC, Intel Xeon).", "single points in VASP (r²SCAN, r²SCAN+rVV10, PBEsol, RPBE), 2 runs (97 to 102 atoms): 115 to 185 s each on 32 vCPUs (AMD EPYC).", "single points of a free atom or molecule in VASP, in several spin states (r²SCAN, r²SCAN+rVV10, PBEsol, RPBE) (5 atoms): 196 s on 16 vCPUs (AMD EPYC).", "r²SCAN single point in VASP, with Bader's charges by critic2 (102 atoms): 171 s on 32 vCPUs (AMD EPYC).", "single points in VASP (r²SCAN, HSE06), 2 runs (97 to 102 atoms): 567 to 925 s each on 32 vCPUs (AMD EPYC).", "single points of a free atom or molecule in VASP, in several spin states (r²SCAN, HSE06) (5 atoms): 190 s on 16 vCPUs (AMD EPYC)."]}